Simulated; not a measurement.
{"formula": "Sr2V3O8", "space_group": "C2/m", "property": "refractive index and optical absorption", "method": {"name": "r²SCAN+U by independent particles, moved to HSE06's gap, without excitons, local fields, phonons or spin–orbit coupling", "program": "dft", "known_error": "We have no test on magnets, and in our tests on 54 other crystals with direct gaps over 1.2 eV, it missed the refractive index measured below the gap by 3% on average."}, "notes": ["The onsets share the error of HSE06's gap. In our tests on seven magnetic oxides of Ti or V, HSE06's gap was 0.9 to 2.2 eV wider than the measured one.", "Coordinates of k are in the reciprocal axes of the conventional cell.", "The remaining notes are on the crystal's structure and ground state.", "r²SCAN+U can choose the wrong magnetic order, or give one to a crystal that really has none.", "A U can give moments to a compound with one d electron that really has none, as it does the metal SrVO₃, and VO₂, whose ions really pair."], "caution": "Some of these results are doubtful; see the notes after them.", "structure": {"cell": {"a": 11.706, "b": 6.298, "c": 4.934, "beta": 110.93}, "sites": [["Sr", "4i", 0.2774, 0, 0.8377], ["V", "2a", 0, 0, 0], ["V", "4h", 0, 0.2707, 0.5], ["O", "4i", 0.096, 0, 0.3867], ["O", "4i", 0.3999, 0, 0.5292], ["O", "8j", 0.0959, 0.2153, 0.8792]], "relaxed_in": "r²SCAN+U (U = 1 eV on V)", "starting_structure": "a guess, made by putting other elements into another crystal's structure, and relaxing or resizing it with learned potentials"}, "values": {"refractive_index_at_long_wavelengths": 2.09, "electronic_permittivity": 4.39, "refractive_index_at_589_nm": 2.18, "refractive_index_at_589_nm_by_polarisation": {"at 6° from a": 1.98, "along b": 2.18, "nearly perpendicular to the ab plane": 2.38}, "birefringence_at_long_wavelengths": 0.333, "birefringence_at_589_nm": 0.405, "abbe_number": 13, "onset_of_direct_absorption_at_1_per_μm_eV": 2.88, "onset_above_band_gap_eV": 0.24, "onset_of_direct_absorption_at_10_per_μm_eV": 3.11, "direct_absorption_at_589_nm_per_μm": 0, "efficiency_of_an_ideal_solar_cell_0.5_μm_thick_by_direct_absorption_percent": 5.7}, "ground_state": {"method": "r²SCAN+U", "program": "dft", "energy_above_hull_meV_per_atom": 71, "magnetic_order": "ferromagnetic", "kind_of_order_is_decided_in_this_method": false}, "notes_on_the_results": {"notes": ["Every transition is moved up by 1.50 eV, which makes the least direct gap 2.77 eV, as in HSE06. The band gap in HSE06 is 2.64 eV, and without phonons nothing is absorbed between the two.", "The transition across r²SCAN+U's least direct gap, at the zone-boundary point k = (0, 0, 0.5), is forbidden or nearly so: its Kane energy 2|p|²/m is under 0.01 eV. No transition at that point up to 3.0 eV higher has a mean Kane energy of 1 eV.", "Some polarisation reaches 1 per μm at 2.82 eV, and at 3.12 eV all of them do, a spread of 0.29 eV. The first polarisation lies along b and the last at 9° from a, 90° apart.", "Up to 10 eV, the mean ε₂, smoothed, has peaks of 1.7 at 3.2 eV, 4.4 at 6.0 eV and 6.8 at 8.0 eV.", "Sunlight (AM1.5G) offers 4.6 mA/cm² above the band gap of 2.64 eV, of which a film 500 nm thick on a mirror, with no reflection at its front, absorbs 2.7 by direct transitions. With only the radiative loss of a perfect absorber with that gap, a film's efficiency would be 5.7%. That is as uncertain as the absorption near the edge.", "The shift exceeds the gap that it corrects, so the strength of the absorption near the edge is uncertain. Where that absorption is strong, the index is uncertain too, even at long wavelengths. In a magnet one shift for all transitions is crude, and those within an ion's own shell, which colour many such crystals, are missing.", "The remaining notes are on the crystal's structure and ground state.", "The magnetic order is undecided, since the lowest states are too close to rank with confidence.", "The gap depends on the order: in r²SCAN+U and on the same k-points, another state, with opposed spins and no net moment, has a gap that is 0.06 eV wider."]}, "run_times": {"this_property": ["HSE06 single point with band energies (13 atoms, 48 k-points, bands at 3 k-points, spin-polarised): 38 s on 16 vCPUs (AMD EPYC).", "r²SCAN+U single point with independent-particle optics, 2 runs (13 atoms, 240 k-points, spin-polarised): 27 s (1 k-point for the optics, 42 empty bands) and 4.1 min (63 empty bands) on 16 vCPUs (AMD EPYC).", "Together these used 83 vCPU-minutes."]}}